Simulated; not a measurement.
{"formula": "C15H13ClN2O3", "space_group": "P-1", "property": "spin–orbit splittings at the band edges", "method": {"name": "r²SCAN with spin–orbit coupling", "program": "dft", "known_error": "In our tests on 11 semiconductors with no atom heavier than tellurium, r²SCAN's split-off energies were typically 5% under the measured ones (in Carrier and Wei, arXiv:cond-mat/0403409), while its gaps are usually too narrow, and its spin splittings have had only one test against measurement (Sakano et al., arXiv:1205.3005)."}, "notes": ["The bands, and so the gap, were made self-consistent with spin–orbit coupling, with no atom moved.", "The crystal has an inversion, which with time reversal keeps every level twofold, so no band's spins are split.", "Coordinates of k are in the reciprocal axes of the conventional cell.", "The remaining notes are on the crystal's structure and ground state.", "In a crystal of molecules, the gap in r²SCAN+rVV10 was typically 35 to 45% narrower than by G₀W₀ in our tests."], "structure": {"cell": {"a": 8.155, "b": 8.856, "c": 9.172, "alpha": 92.45, "beta": 96.4, "gamma": 94.26}, "sites": [["C", "2i", 0.0065, 0.2553, 0.4853], ["C", "2i", 0.0614, 0.806, 0.1433], ["C", "2i", 0.0785, 0.8246, 0.2982], ["C", "2i", 0.1072, 0.8506, 0.5986], ["C", "2i", 0.1181, 0.3601, 0.4153], ["C", "2i", 0.1269, 0.3657, 0.2653], ["C", "2i", 0.163, 0.8917, 0.0643], ["C", "2i", 0.2002, 0.9356, 0.3731], ["C", "2i", 0.209, 0.9478, 0.5293], ["C", "2i", 0.2381, 0.4709, 0.2135], ["C", "2i", 0.2834, -0.0001, 0.1368], ["C", "2i", 0.3016, 0.0222, 0.2871], ["C", "2i", 0.3164, 0.0686, 0.6218], ["C", "2i", 0.3259, 0.5631, 0.4596], ["C", "2i", 0.3392, 0.571, 0.3115], ["H", "2i", 0.0322, 0.2794, 0.9076], ["H", "2i", 0.0459, 0.2894, 0.1898], ["H", "2i", 0.1148, 0.8579, 0.7167], ["H", "2i", 0.1545, 0.8764, 0.9461], ["H", "2i", 0.2121, 0.457, 0.6182], ["H", "2i", 0.2449, 0.4771, 0.0964], ["H", "2i", 0.3625, 0.0674, 0.0731], ["H", "2i", 0.3697, 0.1445, 0.823], ["H", "2i", 0.394, 0.106, 0.3409], ["H", "2i", 0.3966, 0.6373, 0.5446], ["H", "2i", 0.378, 0.3827, 0.8951], ["H", "2i", 0.4262, 0.6554, 0.2753], ["H", "2i", 0.4876, 0.6861, -0.0033], ["O", "2i", 0.3143, 0.0514, 0.7638], ["O", "2i", 0.3929, 0.1739, 0.5713], ["O", "2i", 0.4171, 0.2865, 0.9295], ["N", "2i", 0.0218, 0.2668, 0.6301], ["N", "2i", 0.2186, 0.4595, 0.5062], ["Cl", "2i", 0.2958, 0.5916, 0.8308]], "relaxed_in": "r²SCAN+rVV10", "starting_structure": "a measured one from the Crystallography Open Database"}, "values": {"r²SCAN_gap_without_the_coupling_eV": 2.16, "r²SCAN_gap_with_the_coupling_eV": 2.16, "valence_top_at": "zone-boundary point k = (0.5, 0, 0)", "conduction_bottom_at": "zone-boundary point k = (−0.5, 0.5, 0.5)", "valence_spin_splitting_meV": 0, "valence_spin_splitting_coefficient_α_eV_Å": 0, "conduction_spin_splitting_meV": 0, "conduction_spin_splitting_coefficient_α_eV_Å": 0}, "ground_state": {"method": "r²SCAN+rVV10", "program": "dft", "energy_above_hull_meV_per_atom": 195, "magnetic_order": "none"}, "notes_on_the_results": {"notes": ["Without the coupling, neither edge is a threefold level that lies clear of the other bands, so no split-off energy is given."]}, "run_times": {"this_property": ["r²SCAN single point, 2 runs (68 atoms): 10 s (16 k-points) and 22 s (60 k-points) on 16 vCPUs (AMD EPYC).", "r²SCAN single point with band energies, 3 runs (68 atoms, 16 k-points): from 11 s (bands at 15 k-points) to 36 s (bands at 96 k-points) on 16 vCPUs (AMD EPYC), summing to 68 s.", "r²SCAN+SOC single point with band energies (68 atoms, 16 k-points, with a search for the band edges over many further k-points): 33 s on 16 vCPUs (Intel Xeon).", "Together these used 35 vCPU-minutes."]}}